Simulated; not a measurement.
{"formula": "MgAlF5", "space_group": "C2/c", "property": "refractive index and optical absorption", "method": {"name": "r²SCAN by independent particles, moved to HSE06's gap, without excitons, local fields, phonons or spin–orbit coupling", "program": "dft", "known_error": "In our tests on 54 crystals with direct gaps over 1.2 eV, it missed the refractive index measured below the gap by 3% on average, while Abbe numbers were about a quarter too high, and absorption near the edge was often only half the measured."}, "notes": ["The onsets rest on HSE06's gap, which is too narrow in such halides, and leave out excitons, which lower a real edge and so take back part of that error. In our tests on five, that gap lay from 1.5 eV under the measured edge of absorption to 0.3 above it.", "The remaining notes are on the crystal's structure and ground state.", "The gap of a halide in r²SCAN is typically 25 to 35% too narrow, by our tests."], "values": {"refractive_index_at_long_wavelengths": 1.37, "electronic_permittivity": 1.87, "refractive_index_at_589_nm": 1.37, "refractive_index_at_589_nm_by_polarisation": {"nearly perpendicular to the bc plane": 1.37, "along b": 1.38, "at 5° from c": 1.38}, "birefringence_at_long_wavelengths": 0.01, "birefringence_at_589_nm": 0.011, "abbe_number": 140, "onset_of_direct_absorption_at_1_per_μm_eV": 10.0, "onset_above_band_gap_eV": 0.49, "onset_of_direct_absorption_at_10_per_μm_eV": 10.71, "direct_absorption_at_589_nm_per_μm": 0, "efficiency_of_an_ideal_solar_cell_0.5_μm_thick_by_direct_absorption_percent": 0.0}, "structure": {"cell": {"a": 8.145, "b": 5.945, "c": 7.04, "beta": 115.81}, "sites": [["Mg", "4e", 0, 0.4695, 0.25], ["Al", "4a", 0, 0, 0], ["F", "4e", 0, 0.0863, 0.25], ["F", "8f", 0.0193, 0.296, 0.9636], ["F", "8f", 0.2399, 0.0325, 0.6273]], "relaxed_in": "r²SCAN", "starting_structure": "a calculated one from the Open Quantum Materials Database"}, "ground_state": {"method": "r²SCAN", "program": "dft", "energy_above_hull_meV_per_atom": 38, "magnetic_order": "none"}, "notes_on_the_results": {"notes": ["Every transition is moved up by 1.42 eV, which makes the least direct gap 9.51 eV, as in HSE06. That is also its band gap.", "The transition across r²SCAN's least direct gap, at Γ, is forbidden or nearly so: its Kane energy 2|p|²/m is under 0.01 eV. The first transition at that point whose mean Kane energy is 1 eV or more lies 0.43 eV higher.", "Direct absorption that is under 1 per μm, but can still matter in a thick piece, begins at the least direct gap of 9.51 eV.", "Some polarisation reaches 1 per μm at 9.94 eV, and at 10.14 eV all of them do, a spread of 0.19 eV. The first polarisation lies along b and the last perpendicular to the bc plane, 90° apart."]}, "run_times": {"this_property": ["HSE06 single point with band energies (14 atoms, 45 k-points, bands at 5 k-points): 14 s on 16 vCPUs (AMD EPYC).", "r²SCAN single point with independent-particle optics, 2 runs (14 atoms, 120 k-points): 11 s (1 k-point for the optics, 31 empty bands) and 2.4 min (44 empty bands) on 4 vCPUs (AMD EPYC).", "Together these used 14 vCPU-minutes."]}}